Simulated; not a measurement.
{"series": "Core levels after a step on amorphous SiO₂ with 4.1 OH per nm²: HY replaces a surface OH with Y, releasing H₂O", "what_changes": "the molecule HY", "about": "These values are gathered from the members' own records, and the series may have further members that aren't given here. A pair of members is compared in the methods that have both. The methods disagree on it if two put it in opposite orders, each by more than any stated margin, and it's otherwise too close to tell if one is within that margin. Signs are counted likewise. A percentage is null where the mean size is within the margin. Agreement between methods doesn't show that they're right.", "quantities": [{"quantity": "O 1s binding energy from the clean face's vacuum level, in eV", "methods_and_checks": ["Plane-wave PAW DFT in VASP 6.6.1, as the difference of total energies with and without a core hole, corrected on a surface for the hole's periodic images. Each functional takes the same structure, which r²SCAN+rVV10 in our DFT code relaxed, mostly from a learned potential's proposal. Each element's binding energies are tied to one measured line, so the functionals' agreement on their size shows little, and it's their changes between members that test them. The runs have a frozen core, and on our test molecules r²SCAN's 2p shifts of Al, Si, P and S were on average 6 to 7% larger than all-electron PySCF's, by up to 0.6 eV, and some metals' were off by as large a share or more. A small shift whose initial- and final-state parts nearly cancel can be off by a larger one. A member with unlike atoms of an element gives the sort that its note names. Unless the quantity names an element, that atom can be of another element from one member to the next, as the one that binds comes first. Outside metals each face has its own zero, its vacuum level, so a change of binding energy between faces includes that of their potentials, and spectra wouldn't show it as it stands. Members can differ in their site and coverage, and their own records have the known errors."], "members": [{"member": "CF₃COOH", "note": "1s of O in C2F3O2, bonded to C, and to Si of the surface; its sort is unchecked against measurements", "r²SCAN": 539.82, "HSE06": 539.82, "PBEsol": 539.75}, {"member": "MeSO₃H", "note": "1s of O in CH3O3S, bonded to S, and to Si of the surface; its sort is unchecked against measurements", "r²SCAN": 539.45, "HSE06": 539.47, "PBEsol": 539.37}], "agreement": {"margin": 0.1, "all methods": {"on_each_member's_sign": {"agree": 2, "disagree": 0}, "on_each_pair's_order": {"agree": 1, "disagree": 0}}, "HSE06 against r²SCAN": {"on_each_member's_sign": {"agree": 2, "disagree": 0}, "on_each_pair's_order": {"agree": 1, "disagree": 0}, "mean_difference": 0.01, "mean_absolute_difference_as_percent_of_the_mean_size": 0.0, "mean_absolute_difference_in_changes_between_members_as_percent_of_their_mean_size": 5.4}, "PBEsol against r²SCAN": {"on_each_member's_sign": {"agree": 2, "disagree": 0}, "on_each_pair's_order": {"agree": 1, "disagree": 0}, "mean_difference": -0.075, "mean_absolute_difference_as_percent_of_the_mean_size": 0.0, "mean_absolute_difference_in_changes_between_members_as_percent_of_their_mean_size": 2.7}}}, {"quantity": "C 1s binding energy from the clean face's vacuum level, in eV", "methods_and_checks": ["Plane-wave PAW DFT in VASP 6.6.1, as the difference of total energies with and without a core hole, corrected on a surface for the hole's periodic images. Each functional takes the same structure, which r²SCAN+rVV10 in our DFT code relaxed, mostly from a learned potential's proposal. Each element's binding energies are tied to one measured line, so the functionals' agreement on their size shows little, and it's their changes between members that test them. The runs have a frozen core, and on our test molecules r²SCAN's 2p shifts of Al, Si, P and S were on average 6 to 7% larger than all-electron PySCF's, by up to 0.6 eV, and some metals' were off by as large a share or more. A small shift whose initial- and final-state parts nearly cancel can be off by a larger one. A member with unlike atoms of an element gives the sort that its note names. Unless the quantity names an element, that atom can be of another element from one member to the next, as the one that binds comes first. Outside metals each face has its own zero, its vacuum level, so a change of binding energy between faces includes that of their potentials, and spectra wouldn't show it as it stands. Members can differ in their site and coverage, and their own records have the known errors."], "members": [{"member": "CF₃COOH", "note": "1s of C in C2F3O2, bonded to 2 O and C; its own record has a doubt; its sort is unchecked against measurements. Its energy was slow to settle, probably as electrons drifted into a level that the hole pulls down, so every functional's value may include some or all of that transfer.", "HSE06": 296.18, "PBEsol": 295.61}, {"member": "EtSH", "note": "1s of C in C2H5S, bonded to 2 H, C and S; its sort is unchecked against measurements", "r²SCAN": 291.19, "HSE06": 291.22, "PBEsol": 291.16}, {"member": "MeSO₃H", "note": "1s of C in CH3O3S, bonded to 3 H and S; its sort is unchecked against measurements", "r²SCAN": 292.09, "HSE06": 292.17, "PBEsol": 292.01}, {"member": "aniline", "note": "1s of C in C6H6N, bonded to 2 C and N; its sort is unchecked against measurements", "r²SCAN": 291.34, "HSE06": 291.42, "PBEsol": 291.35}]}, {"quantity": "shift from the substrate's own line, of a surface atom that the species has changed, in eV", "methods_and_checks": ["Plane-wave PAW DFT in VASP 6.6.1, as the difference of total energies with and without a core hole, corrected on a surface for the hole's periodic images. Each functional takes the same structure, which r²SCAN+rVV10 in our DFT code relaxed, mostly from a learned potential's proposal. Each element's binding energies are tied to one measured line, so the functionals' agreement on their size shows little, and it's their changes between members that test them. The runs have a frozen core, and on our test molecules r²SCAN's 2p shifts of Al, Si, P and S were on average 6 to 7% larger than all-electron PySCF's, by up to 0.6 eV, and some metals' were off by as large a share or more. A small shift whose initial- and final-state parts nearly cancel can be off by a larger one. A member with unlike atoms of an element gives the sort that its note names. Unless the quantity names an element, that atom can be of another element from one member to the next, as the one that binds comes first. Outside metals each face has its own zero, its vacuum level, so a change of binding energy between faces includes that of their potentials, and spectra wouldn't show it as it stands. Members can differ in their site and coverage, and their own records have the known errors."], "members": [{"member": "CF₃COOH", "note": "2p3/2 of surface Si bonded to 3 O, and to O of the species; its sort is unchecked against measurements", "r²SCAN": 0.46, "HSE06": 0.48, "PBEsol": 0.45}, {"member": "EtSH", "note": "2p3/2 of surface Si bonded to 3 O, and to S of the species; its sort is unchecked against measurements", "r²SCAN": -0.49, "HSE06": -0.48, "PBEsol": -0.44}, {"member": "MeSO₃H", "note": "2p3/2 of surface Si bonded to 3 O, and to O of the species; its sort is unchecked against measurements", "r²SCAN": 0.5, "HSE06": 0.51, "PBEsol": 0.48}, {"member": "aniline", "note": "2p3/2 of surface Si bonded to 3 O, and to N of the species; its sort is unchecked against measurements", "r²SCAN": -0.34, "HSE06": -0.35, "PBEsol": -0.3}], "agreement": {"margin": 0.1, "all methods": {"on_each_member's_sign": {"agree": 4, "disagree": 0}, "on_each_pair's_order": {"agree": 5, "disagree": 0, "too_close_to_tell": 1}}, "HSE06 against r²SCAN": {"on_each_member's_sign": {"agree": 4, "disagree": 0}, "on_each_pair's_order": {"agree": 5, "disagree": 0, "too_close_to_tell": 1}, "mean_difference": 0.0075, "mean_absolute_difference_as_percent_of_the_mean_size": 2.8, "mean_absolute_difference_in_changes_between_members_as_percent_of_their_mean_size": 2.4}, "PBEsol against r²SCAN": {"on_each_member's_sign": {"agree": 4, "disagree": 0}, "on_each_pair's_order": {"agree": 5, "disagree": 0, "too_close_to_tell": 1}, "mean_difference": 0.015, "mean_absolute_difference_as_percent_of_the_mean_size": 6.7, "mean_absolute_difference_in_changes_between_members_as_percent_of_their_mean_size": 6.9}}}, {"quantity": "S 2p3/2 binding energy from the clean face's vacuum level, in eV", "methods_and_checks": ["Plane-wave PAW DFT in VASP 6.6.1, as the difference of total energies with and without a core hole, corrected on a surface for the hole's periodic images. Each functional takes the same structure, which r²SCAN+rVV10 in our DFT code relaxed, mostly from a learned potential's proposal. Each element's binding energies are tied to one measured line, so the functionals' agreement on their size shows little, and it's their changes between members that test them. The runs have a frozen core, and on our test molecules r²SCAN's 2p shifts of Al, Si, P and S were on average 6 to 7% larger than all-electron PySCF's, by up to 0.6 eV, and some metals' were off by as large a share or more. A small shift whose initial- and final-state parts nearly cancel can be off by a larger one. A member with unlike atoms of an element gives the sort that its note names. Unless the quantity names an element, that atom can be of another element from one member to the next, as the one that binds comes first. Outside metals each face has its own zero, its vacuum level, so a change of binding energy between faces includes that of their potentials, and spectra wouldn't show it as it stands. Members can differ in their site and coverage, and their own records have the known errors."], "members": [{"member": "EtSH", "note": "2p3/2 of S in C2H5S, bonded to C, and to Si of the surface; its sort is unchecked against measurements", "r²SCAN": 168.36, "HSE06": 168.41, "PBEsol": 168.39}, {"member": "MeSO₃H", "note": "2p3/2 of S in CH3O3S, bonded to 3 O and C; its sort is unchecked against measurements", "r²SCAN": 174.92, "HSE06": 175.13, "PBEsol": 174.51}], "agreement": {"margin": 0.1, "all methods": {"on_each_member's_sign": {"agree": 2, "disagree": 0}, "on_each_pair's_order": {"agree": 1, "disagree": 0}}, "HSE06 against r²SCAN": {"on_each_member's_sign": {"agree": 2, "disagree": 0}, "on_each_pair's_order": {"agree": 1, "disagree": 0}, "mean_difference": 0.13, "mean_absolute_difference_as_percent_of_the_mean_size": 0.1, "mean_absolute_difference_in_changes_between_members_as_percent_of_their_mean_size": 2.4}, "PBEsol against r²SCAN": {"on_each_member's_sign": {"agree": 2, "disagree": 0}, "on_each_pair's_order": {"agree": 1, "disagree": 0}, "mean_difference": -0.19, "mean_absolute_difference_as_percent_of_the_mean_size": 0.1, "mean_absolute_difference_in_changes_between_members_as_percent_of_their_mean_size": 6.7}}}]}